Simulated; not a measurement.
{"formula": "Cs6Au2H3Cl", "space_group": "C2/m", "property": "electric field gradients and quadrupole couplings", "method": {"name": "r²SCAN+rVV10", "program": "dft", "known_error": "These runs use's own PAW data, which differ from the ground state's."}, "notes": ["The gradients are for atoms at rest. Vzz is the tensor's principal value of largest size. A coupling is the size of eQVzz/h, for the isotope's tabulated quadrupole moment Q (Stone, IAEA, INDC(NDS)-0833, 2021). A site's number counts its element's sites in the structure's order.", "Spin–orbit coupling is left out, which can move the gradients at and beside Au. In our tests it moved some heavy elements' by next to nothing, and Bi's in Bi₂Se₃ by over half.", "Our tests had no ²H.", "The remaining notes are on the crystal's structure and ground state.", "In our tests on compounds of Rh, Ir, Pd, Pt or Au with oxygen or a halogen, the gap in r²SCAN+rVV10 was typically 30 to 50% narrower than HSE06's, which may itself be too wide."], "caution": "Some of these results are doubtful; see the notes after them.", "structure": {"cell": {"a": 20.664, "b": 4.806, "c": 9.163, "beta": 112.44}, "sites": [["Cs", "4i", 0.1535, 0, 0.1781], ["Cs", "4i", 0.1785, 0, 0.6336], ["Cs", "4i", 0.5094, 0, 0.7724], ["Au", "4i", 0.2934, 0, 0.0466], ["H", "2a", 0, 0, 0], ["H", "4i", 0.336, 0, 0.6028], ["Cl", "2c", 0, 0, 0.5]], "relaxed_in": "r²SCAN+rVV10", "starting_structure": "a calculated one from the Alexandria database"}, "values": {"sites": {"Cs1": {"Vzz_1e21_V_per_m2": 3.66, "asymmetry": 0.05, "isotope": "133Cs", "quadrupole_coupling_size_MHz": 0.304, "highest_NQR_line_MHz": 0.065}, "Cs2": {"Vzz_1e21_V_per_m2": -2.13, "asymmetry": 0.76, "isotope": "133Cs", "quadrupole_coupling_size_MHz": 0.177, "highest_NQR_line_MHz": 0.036}, "Cs3": {"Vzz_1e21_V_per_m2": 2.52, "asymmetry": 0.89, "isotope": "133Cs", "quadrupole_coupling_size_MHz": 0.209, "highest_NQR_line_MHz": 0.041}, "Au": {"Vzz_1e21_V_per_m2": 20.3, "asymmetry": 0.41, "Vzz_axis": "at 89° to its shortest bond (to Au)", "isotope": "197Au", "quadrupole_coupling_size_MHz": 268, "highest_NQR_line_MHz": 138}, "H1": {"Vzz_1e21_V_per_m2": 0.054, "asymmetry": 0.4, "isotope": "2H", "quadrupole_coupling_size_MHz": 0.0037, "highest_NQR_line_MHz": 0.0032}, "H2": {"Vzz_1e21_V_per_m2": 0.04, "asymmetry": 0.9, "isotope": "2H", "quadrupole_coupling_size_MHz": 0.0027, "highest_NQR_line_MHz": 0.0027}, "Cl": {"Vzz_1e21_V_per_m2": -0.28, "asymmetry": 0.93, "isotope": "35Cl", "quadrupole_coupling_size_MHz": 0.553, "highest_NQR_line_MHz": 0.314}}}, "ground_state": {"method": "r²SCAN+rVV10", "program": "dft", "energy_above_hull_meV_per_atom": 26, "magnetic_order": "none"}, "notes_on_the_results": {"notes": ["By Löwdin's projections in the DFT code, Au's d orbitals hold 9.79 electrons, and dxy + dx²−y² − (dxz + dyz)/2 − dz² is +0.01, with z along the axis of Vzz. These counts move charge from anions to cations, so they compare only between sites with like neighbours, and to about 0.03 electron. A positive imbalance makes Vzz more positive, but uneven p orbitals, which aren't counted, often outweigh it.", "The gradient at Au is less sure than the known error says. Those of linear gold(I) were 11 to 38% too small, and those of square-planar gold(III) up to 1.9 mm/s off, most of all where the measured one is near zero.", "Where the asymmetry is near 1, Vzz's sign and axis say little.", "The remaining notes are on the crystal's structure and ground state.", "The crystal's relaxation moved far from the starting structure."]}, "run_times": {"this_property": ["r²SCAN+rVV10 single point with electric field gradients (12 atoms, 96 k-points): 45 s on 4 vCPUs (Intel Xeon).", "r²SCAN+rVV10 single point (12 atoms, 96 k-points): 19 s on 16 vCPUs (Intel Xeon).", "Together these used 8.1 vCPU-minutes."]}}